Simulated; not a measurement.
{"formula": "La3Mg4Pd4", "space_group": "Immm", "property": "optical response and colour of a metal", "method": {"name": "r²SCAN", "program": "dft", "known_error": "In our tests on 21 metals, its reflectance near 633 nm missed the measured one by 4 percentage points in the median, but by 19 to 28 in copper, TiN and AuAl₂, and in an earlier test by 38 in VN."}, "notes": ["The spectrum is that of independent particles, without local fields or spin–orbit coupling. The free electrons' damping isn't calculated, but taken as 0.1 eV. The transitions between bands are smeared by 0.1 eV, and their lifetimes, which would smooth peaks and dips, are left out.", "A reflectance is a flat surface's at normal incidence, and the colour is that of its mirror reflection in daylight. They and ε are means over polarisations. The film is free-standing and has that mean ε, and the sunlight is AM1.5G. The sphere is far smaller than the wavelength, and a value for a range is a mean over photon energy. The dip is the lowest clear local minimum from 390 to 750 nm, and its place is only rough.", "r²SCAN misplaces the f levels of La, so the transitions from or to them are unreliable.", "The lowest plasmon is taken as the first energy at which ε₁ rises through zero with an ε₂ under 2, or under 5 if that zero is sharp. The strongest peak of energy loss can lie far higher. Over 8 eV ε₁ often grazes zero, so the plasmon can be many eV wide, and another zero could have counted. Its energy hasn't been tested against measurement."], "values": {"unscreened_plasma_energy_of_free_electrons_eV": 3.26, "least_unscreened_plasma_energy_over_polarisations_eV": 2.85, "polarisation_of_plasmon_and_onset": "along a", "lowest_plasmon_eV": 10.4, "interband_onset_eV": null, "reflectance_percent": {"450 nm": 48, "550 nm": 53, "633 nm": 59, "650 nm": 61}, "permittivity_at_633_nm": {"ε1": -6.9, "ε2": 12}, "dip_in_reflectance": {"wavelength_nm": 410, "reflectance_percent": 46}, "interband_ε2": {"0.5 eV": 98, "0.75 eV": 59, "1 eV": 43, "1.25 eV": 29, "1.5 eV": 22, "2 eV": 12, "3 eV": 9.9, "5 eV": 5.3}, "plasmonic_quality_−ε1/ε2_at_633_nm": 0.56, "colour_CIELAB": {"L*": 78, "a*": 2, "b*": 6, "C*": 6}, "sunlight_absorbed_by_an_opaque_piece_percent": 37, "daylight_through_a_10_nm_film_percent": 35, "width_of_hyperbolic_range_eV": 0.0, "absorption_of_a_small_sphere_in_water_um2_per_um3": {"400 to 700 nm": 23, "700 to 1350 nm": 5.0}, "mean_interband_ε2_from_800_to_2500_nm": 46}, "structure": {"cell": {"a": 4.103, "b": 8.178, "c": 15.002}, "sites": [["La", "2a", 0, 0, 0], ["La", "4j", 0.5, 0, 0.3827], ["Mg", "8l", 0, 0.3102, 0.3239], ["Pd", "4h", 0, 0.2033, 0.5], ["Pd", "4i", 0, 0, 0.23]], "relaxed_in": "r²SCAN", "starting_structure": "a calculated one from the Alexandria database"}, "ground_state": {"method": "r²SCAN", "program": "dft", "energy_above_hull_meV_per_atom": 18, "magnetic_order": "none"}, "notes_on_the_results": {"notes": ["The free electrons' plasma energy is 3.26 eV (3.7 along a, 3.2 along b and 2.9 along c). The plasmon is given for light polarised along a, where the crystal conducts best. With the transitions between bands, the lowest plasmon lies at 10.40 eV, where that polarisation's ε₁ rises through zero and ε₂, with the free electrons' part, is 0.94.", "For light polarised along a, the ε₂ of the transitions between bands is already over 1 at 0.3 eV, the lowest energy that is looked at, so no onset is given. A clear window, in which it stays under 1 just above the plasmon, is looked for only where the plasmon lies under 5 eV.", "At 633 nm, by axis, ε is −8.6 + 14i along a, −2.6 + 9.9i along b and −9.6 + 14i along c. Depending on the polarisation, it reflects 63% along a, 48% along b and 65% along c, a contrast of 17 points.", "The absorption of a small sphere of it in water has no strong, clear peak between 0.5 and 5 eV, but rises to 92 μm² per μm³ by 5 eV. The sphere's plasmon needs ε₁ near −3.5 and a small ε₂."]}, "run_times": {"this_property": ["r²SCAN single point with independent-particle optics (11 atoms, 288 k-points, 144-point k-mesh for the optics, 202 bands, k·p interpolation between the k-points): 2.2 min on 4 vCPUs (AMD EPYC)."]}}